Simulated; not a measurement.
{"material": "amorphous SiO₂/largely crystalline HfO₂ with an oxide layer of 50% Be and 50% V", "family": "dipole layers between amorphous silica and largely crystalline hafnia", "design": {"dopant": "V", "codopant": "Be", "share": 50}, "added_cations_1e14_per_cm2": {"Be": 3.63, "V": 3.63}, "method": "Learned potentials made this structure. NEP89 quenched the two films, and PET-MAD relaxed them, and then, with every mass set to 25 u, melted the middle of the stack at 5000 K, held it at 3200 K for 4.5 ps, cooled it to 1400 K in 9 ps and then to 100 K, and relaxed it. r²SCAN at 500 eV (PAW, Γ point, dipole correction) then relaxed it for up to 12 steps, towards 0.12 eV/Å. Atoms tagged 0 stayed where the potentials put them, and those tagged 2 moved as one body. The undoped stacks' and crystalline oxides' values were calculated beforehand in the DFT code, with the same PAW files. A threshold shift is the vacuum step of a blank, which is the same stack with a layer of HfO₂, less this stack's.", "check_against_measurements": "This method missed its check: for six elements, differences between mean shifts were 0.32 V off, where 0.25 was allowed and predicting no change gives 0.44. That supports a large change's direction, and not its size. The other quantities are unchecked. No measured shift was compared for Be. No measured shift was compared for V.", "limits": "There is no silicon channel, gate metal or fixed charge, and the layer was put at the interface by hand. The potentials have no explicit long-range electrostatics. PET-MAD's energies favour large dipoles more than r²SCAN's do, so it probably exaggerates differences between layers. The slab's free faces can set its gap. The melt's height is fixed by an assumed volume for each oxide, which the added thickness mostly repeats.", "note": "This is one small glass. Its step scatters from glass to glass by 0.6 to 1.2 V, depending on the layer, so only the mean of many is a prediction. A state's shares are as the DFT code divides it among the atoms, and another division would give other shares.", "zero_of_the_shifts": "The blank only adds HfO₂ to HfO₂, which should shift nothing, yet its vacuum step lies 0.26 ± 0.05 V from that of the stack with no layer, for an unknown cause. So the zero of these shifts is unsure by about that much, and those from the blank were mostly more negative than the measured ones.", "threshold_shift_of_all_cells_V": {"mean": 0.004, "standard_error": 0.084, "cells": 123, "mean_from_the_stack_with_no_layer": 0.261}, "r2SCAN": {"vacuum_step_hafnia_less_silica_eV": -2.266, "slab_gap_eV": 1.866, "highest_filled_state_shares": {"O": 0.95, "Si": 0.03, "Hf": 0.01, "V": 0.0, "Be": 0.01}, "lowest_empty_state_shares": {"O": 0.26, "Si": 0.0, "Hf": 0.03, "V": 0.71, "Be": 0.01}, "threshold_shift_V": -0.12, "largest_force_left_eV_per_angstrom": 0.172, "dopants": {"Be": {"effective_coordination_number": 3.34, "oxygen_bond_angstrom": 1.578, "share_of_its_oxygens_on_Si": 0.38, "share_of_its_oxygens_on_Hf": 0.62}, "V": {"effective_coordination_number": 4.02, "oxygen_bond_angstrom": 1.759, "share_of_its_oxygens_on_Si": 0.35, "share_of_its_oxygens_on_Hf": 0.55}}, "Si_O_Si_bridges": 38, "oxygens_on_one_Si": 20, "O_O_bonds": 0}, "structure_from_the_learned_potentials": {"cell_angstrom": [10.5, 10.5, 29.0], "elements": "O Si Si Si O O O Si O O O Si Si O Si O Si Si Si O Si O O Si O O O Si Si O O O O O Si O O Si O O Si O O O O Si O O Si O O O O Si O Si O O O Si Si O O Si O O O O O O O O Hf O O Hf O O O O Hf O O Hf Hf O Hf O O O Hf O Hf O O O O O Hf O Hf O O O Hf O O Hf O O Hf Hf O O Hf O O O O Hf Hf O O O O Hf O Hf O O Hf O O O Hf O O O Hf O Hf O O Hf O V O O O O V Be O O O Be O V V O Be O O Be O O", "tags": "1110001111100100011011100101100111000101100000110010101100000111001000012121221112122112221111122121211122121111212222112211112222121122222211211111111111111111111111", "positions_angstrom": [[3.874, 6.172, 11.464], [4.257, 4.627, 11.385], [6.356, 7.442, 9.245], [1.159, 3.825, 6.066], [6.919, 7.622, 6.082], [6.469, 1.469, 6.304], [10.186, 3.989, 9.933], [9.357, 2.738, 10.575], [1.636, 1.092, 15.934], [7.169, 0.616, 11.53], [1.978, 6.277, 14.291], [8.874, 3.632, 6.392], [10.361, 4.846, 8.567], [3.896, 10.148, 11.271], [3.841, 4.795, 5.87], [1.033, 4.197, 7.653], [7.846, 0.888, 6.981], [7.074, 1.235, 9.954], [4.7, 10.022, 9.933], [4.77, 3.497, 5.471], [6.77, 5.832, 11.798], [9.923, 1.276, 10.09], [7.353, 1.201, 14.202], [8.081, 8.376, 6.966], [1.217, 0.791, 8.303], [6.091, 6.91, 12.765], [1.856, 8.238, 7.484], [2.937, 0.672, 16.828], [0.4, 0.063, 9.518], [8.982, 2.022, 6.685], [10.392, 9.069, 8.936], [3.371, 3.729, 12.381], [5.553, 8.634, 9.989], [0.094, 0.23, 13.921], [2.26, 1.358, 7.2], [3.602, 4.779, 7.469], [3.718, 9.927, 8.694], [6.389, 0.714, 12.949], [2.317, 4.683, 5.278], [7.779, 2.692, 10.12], [8.846, 4.271, 13.089], [7.567, 8.204, 8.525], [1.594, 2.268, 6.052], [10.159, 4.002, 5.44], [4.715, 6.122, 5.549], [6.066, 3.047, 6.354], [5.843, 4.47, 11.811], [5.521, 0.921, 9.675], [0.318, 7.854, 7.959], [0.245, 6.421, 8.733], [1.096, 10.132, 10.936], [8.157, 9.908, 6.425], [1.478, 1.727, 12.474], [4.162, 3.597, 8.412], [5.288, 1.953, 13.19], [2.328, 7.846, 14.046], [7.372, 3.883, 5.83], [3.384, 2.216, 8.013], [7.768, 0.681, 8.566], [3.17, 9.232, 7.317], [5.41, 7.195, 6.558], [4.026, 3.974, 9.931], [6.884, 6.361, 10.277], [0.255, 0.256, 15.518], [5.585, 6.609, 8.073], [2.811, 0.039, 6.424], [2.813, 8.441, 15.474], [9.612, 7.793, 6.839], [8.996, 4.578, 7.714], [4.389, 8.449, 6.626], [5.712, 3.369, 7.926], [0.185, 9.385, 16.331], [4.485, 10.424, 23.293], [9.329, 2.999, 12.189], [5.957, 10.425, 21.908], [8.712, 0.144, 19.633], [3.192, 8.681, 23.666], [8.477, 6.923, 21.714], [5.547, 4.651, 16.874], [7.39, 8.636, 20.011], [6.002, 1.918, 18.455], [8.48, 3.424, 21.715], [7.533, 10.499, 17.902], [4.485, 3.424, 23.296], [7.069, 5.177, 22.2], [9.892, 9.073, 19.471], [6.18, 2.928, 14.774], [5.952, 6.925, 21.906], [0.386, 1.674, 23.716], [0.385, 8.675, 23.719], [3.075, 2.356, 13.653], [5.041, 3.37, 19.331], [4.693, 9.043, 15.148], [1.987, 8.706, 20.025], [9.736, 7.167, 17.85], [3.232, 10.425, 21.708], [5.633, 8.673, 23.722], [3.841, 8.107, 13.3], [9.737, 3.424, 23.297], [2.386, 9.973, 17.822], [1.818, 5.179, 22.194], [7.244, 1.677, 20.081], [1.691, 3.49, 14.692], [4.236, 3.331, 15.178], [1.822, 1.676, 22.193], [0.701, 6.927, 21.904], [2.191, 5.092, 20.125], [7.072, 1.674, 22.202], [4.189, 0.292, 15.89], [5.245, 0.134, 19.084], [3.04, 6.863, 19.584], [8.612, 6.884, 19.492], [5.957, 3.425, 21.909], [9.752, 1.769, 19.325], [1.821, 8.677, 22.192], [0.706, 10.426, 21.903], [0.384, 5.176, 23.719], [5.63, 5.176, 23.722], [1.33, 8.682, 13.149], [8.79, 3.512, 19.623], [9.735, 6.925, 23.296], [8.483, 10.418, 21.716], [4.766, 5.839, 19.096], [6.448, 1.794, 16.431], [7.021, 6.728, 18.181], [6.031, 8.797, 18.479], [3.23, 3.427, 21.712], [9.74, 10.422, 23.295], [8.443, 5.177, 23.67], [8.446, 1.677, 23.671], [0.713, 8.59, 18.065], [3.19, 5.18, 23.665], [4.403, 8.41, 19.493], [1.666, 6.827, 18.134], [7.07, 8.675, 22.199], [3.225, 6.934, 21.71], [0.704, 3.427, 21.904], [3.193, 1.677, 23.665], [4.482, 6.926, 23.294], [5.634, 1.674, 23.722], [3.295, 10.378, 19.622], [9.89, 5.125, 19.178], [8.443, 8.674, 23.672], [3.051, 3.392, 19.334], [10.099, 4.928, 13.865], [1.365, 0.041, 12.635], [2.24, 1.613, 20.08], [7.391, 5.201, 20.087], [5.557, 9.887, 13.371], [9.369, 1.025, 16.035], [6.151, 5.165, 18.416], [4.067, 9.744, 12.673], [5.388, 8.227, 16.731], [2.961, 4.197, 17.563], [7.395, 3.553, 18.21], [4.63, 7.068, 12.406], [8.294, 5.438, 12.139], [0.954, 4.97, 14.916], [7.721, 0.475, 16.026], [7.32, 9.527, 15.487], [0.222, 5.883, 17.886], [0.414, 5.129, 16.483], [3.002, 0.176, 13.498], [4.036, 4.114, 16.528], [7.707, 3.966, 14.2], [3.609, 1.659, 17.942]]}, "structure_after_r2SCAN": {"cell_angstrom": [10.5, 10.5, 29.0], "elements": "O Si Si Si O O O Si O O O Si Si O Si O Si Si Si O Si O O Si O O O Si Si O O O O O Si O O Si O O Si O O O O Si O O Si O O O O Si O Si O O O Si Si O O Si O O O O O O O O Hf O O Hf O O O O Hf O O Hf Hf O Hf O O O Hf O Hf O O O O O Hf O Hf O O O Hf O O Hf O O Hf Hf O O Hf O O O O Hf Hf O O O O Hf O Hf O O Hf O O O Hf O O O Hf O Hf O O Hf O V O O O O V Be O O O Be O V V O Be O O Be O O", "tags": "1110001111100100011011100101100111000101100000110010101100000111001000012121221112122112221111122121211122121111212222112211112222121122222211211111111111111111111111", "positions_angstrom": [[4.186, 6.073, 11.407], [4.555, 4.522, 11.348], [6.396, 7.399, 9.248], [1.159, 3.825, 6.066], [6.919, 7.622, 6.082], [6.469, 1.469, 6.304], [10.209, 3.951, 9.91], [9.446, 2.669, 10.565], [2.464, 0.937, 15.996], [7.521, 0.418, 11.474], [2.36, 6.104, 14.133], [8.874, 3.632, 6.392], [10.361, 4.846, 8.567], [3.844, 9.904, 11.339], [3.841, 4.795, 5.87], [1.033, 4.197, 7.653], [7.846, 0.888, 6.981], [7.168, 1.135, 10.005], [4.675, 9.918, 9.97], [4.77, 3.497, 5.471], [7.072, 5.719, 11.727], [10.003, 1.206, 10.111], [7.925, 0.903, 14.174], [8.081, 8.376, 6.966], [1.217, 0.791, 8.303], [6.393, 6.712, 12.795], [1.856, 8.238, 7.484], [3.782, 0.407, 16.811], [0.461, 0.02, 9.514], [8.982, 2.022, 6.685], [10.392, 9.069, 8.936], [3.888, 3.67, 12.525], [5.535, 8.536, 10.026], [0.917, 0.349, 13.862], [2.26, 1.358, 7.2], [3.602, 4.779, 7.469], [3.718, 9.927, 8.694], [6.881, 0.504, 12.952], [2.317, 4.683, 5.278], [7.849, 2.607, 10.19], [9.147, 4.169, 13.073], [7.567, 8.204, 8.525], [1.594, 2.268, 6.052], [10.159, 4.002, 5.44], [4.715, 6.122, 5.549], [6.066, 3.047, 6.354], [6.172, 4.367, 11.579], [5.582, 0.786, 9.905], [0.318, 7.854, 7.959], [0.245, 6.421, 8.733], [1.236, 10.027, 10.875], [8.157, 9.908, 6.425], [2.251, 1.549, 12.156], [4.162, 3.597, 8.412], [5.827, 1.753, 13.24], [2.777, 7.676, 14.027], [7.372, 3.883, 5.83], [3.384, 2.216, 8.013], [7.768, 0.681, 8.566], [3.17, 9.232, 7.317], [5.41, 7.195, 6.558], [4.058, 3.872, 9.958], [7.104, 6.398, 10.261], [1.088, 0.162, 15.442], [5.585, 6.609, 8.073], [2.811, 0.039, 6.424], [3.444, 8.019, 15.498], [9.612, 7.793, 6.839], [8.996, 4.578, 7.714], [4.389, 8.449, 6.626], [5.712, 3.369, 7.926], [1.046, 9.197, 16.095], [5.468, 9.96, 23.259], [9.573, 2.881, 12.18], [6.94, 9.962, 21.874], [9.619, -0.254, 19.529], [4.175, 8.218, 23.631], [9.46, 6.46, 21.68], [6.273, 4.124, 16.815], [8.425, 8.228, 19.872], [6.867, 1.416, 18.416], [9.464, 2.961, 21.681], [8.392, 10.135, 17.798], [5.468, 2.961, 23.262], [8.052, 4.714, 22.165], [11.147, 9.163, 19.156], [6.711, 2.623, 14.916], [6.935, 6.462, 21.872], [1.369, 1.211, 23.682], [1.368, 8.212, 23.684], [3.613, 2.166, 13.656], [5.989, 2.949, 19.316], [5.306, 8.66, 15.027], [2.98, 8.23, 20.043], [10.538, 6.919, 17.931], [4.215, 9.962, 21.673], [6.616, 8.21, 23.687], [4.241, 7.975, 13.23], [10.72, 2.961, 23.262], [3.237, 9.684, 17.781], [2.802, 4.716, 22.16], [8.165, 1.275, 20.05], [2.095, 3.274, 14.555], [4.73, 2.954, 15.251], [2.805, 1.213, 22.158], [1.684, 6.464, 21.869], [3.059, 4.642, 20.119], [8.055, 1.211, 22.167], [4.947, -0.112, 15.841], [6.145, -0.368, 19.092], [3.859, 6.403, 19.492], [9.377, 6.35, 19.449], [6.94, 2.962, 21.875], [10.63, 1.412, 19.227], [2.804, 8.214, 22.157], [1.689, 9.963, 21.868], [1.367, 4.713, 23.684], [6.613, 4.712, 23.688], [1.812, 8.607, 13.188], [9.638, 3.058, 19.552], [10.718, 6.462, 23.261], [9.466, 9.955, 21.681], [5.577, 5.306, 19.077], [7.19, 1.379, 16.422], [7.778, 6.234, 18.15], [6.986, 8.346, 18.287], [4.213, 2.964, 21.677], [10.723, 9.959, 23.261], [9.426, 4.714, 23.635], [9.429, 1.214, 23.636], [1.602, 8.27, 17.747], [4.173, 4.717, 23.631], [5.269, 7.871, 19.101], [2.472, 6.442, 18.072], [8.054, 8.212, 22.165], [4.208, 6.471, 21.675], [1.688, 2.964, 21.869], [4.176, 1.214, 23.63], [5.465, 6.463, 23.26], [6.617, 1.211, 23.687], [4.2, 9.848, 19.588], [10.703, 4.719, 19.076], [9.426, 8.211, 23.638], [3.979, 2.948, 19.377], [10.424, 4.782, 13.86], [1.986, -0.087, 12.428], [3.225, 1.135, 20.046], [8.22, 4.706, 20.061], [6.03, 9.655, 13.282], [10.198, 0.897, 16.01], [6.929, 4.604, 18.38], [4.459, 9.602, 12.707], [6.46, 8.03, 16.434], [3.7, 3.84, 17.672], [8.235, 3.115, 18.128], [4.965, 6.93, 12.34], [8.588, 5.322, 12.104], [1.388, 4.769, 14.772], [8.616, 0.192, 15.884], [8.652, 9.234, 15.302], [1.022, 5.574, 17.872], [1.049, 4.959, 16.387], [3.574, 0.059, 13.597], [4.68, 3.726, 16.579], [8.042, 3.811, 14.196], [4.592, 1.34, 17.878]]}, "run_times": ["melt and quench of 2 cells with the learned potential PET-MAD, 64 runs (166 atoms): 1,975 to 5,824 s each on 4 vCPUs (AMD EPYC, Intel Xeon).", "r²SCAN relaxation, 127 runs (166 atoms): 112 to 1,187 s each on 16 vCPUs (AMD EPYC, Intel Xeon).", "HSE06 single point, 4 runs (166 atoms): 580 to 856 s each on 16 vCPUs (AMD EPYC, Intel Xeon)."]}